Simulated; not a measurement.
{"series": "Adatoms on Cu(111) with Ta in a quarter of its top layer", "what_changes": "the adatom", "about": "These values are gathered from the members' own records, and the series may have further members that aren't given here. A pair of members is compared in the methods that have both. The methods disagree on it if two put it in opposite orders, each by more than any stated margin, and it's otherwise too close to tell if one is within that margin. Signs are counted likewise. A percentage is null where the mean size is within the margin. Agreement between methods doesn't show that they're right.", "quantities": [{"quantity": "adsorption energy, in eV", "methods_and_checks": ["Plane-wave PAW in the DFT code. Sites and paths were searched on a learned potential that was corrected to each member's first method, and were converged in every semilocal one, while any hybrid's values are single points. An adsorption energy is from the clean slab and the free atom, and is negative where the atom binds. Against 26 measured adsorption energies of metal atoms, nearly all on metals, r²SCAN+rVV10's median error is 26% (0.53 eV; always guessing the measured median gives 15%), and it binds too strongly in 21. That misses our mark of 10%."], "members": [{"member": "Co", "note": "Its own record lists a doubt, and the adatom is only metastable on the surface.", "r²SCAN+rVV10": -3.524, "PBEsol": -4.431, "RPBE": -3.291}, {"member": "Cu", "r²SCAN+rVV10": -3.375, "PBEsol": -3.275, "RPBE": -2.469}, {"member": "Mo", "note": "Its own record lists a doubt, and the adatom is only metastable on the surface. A rearranged structure has an adsorption energy of -4.36 eV in r²SCAN+rVV10.", "r²SCAN+rVV10": -3.556, "PBEsol": -4.407, "RPBE": -3.572}, {"member": "Ru", "note": "Its own record lists a doubt, and the adatom is only metastable on the surface. A rearranged structure has an adsorption energy of -6.57 eV in r²SCAN+rVV10.", "r²SCAN+rVV10": -5.315, "PBEsol": -6.21, "RPBE": -4.955}, {"member": "W", "note": "Its own record lists a doubt, and the adatom is only metastable on the surface. A rearranged structure has an adsorption energy of -6.75 eV in r²SCAN+rVV10.", "r²SCAN+rVV10": -4.839, "PBEsol": -5.574, "RPBE": -4.644}], "agreement": {"margin": 0.02, "all methods": {"on_each_member's_sign": {"agree": 5, "disagree": 0}, "on_each_pair's_order": {"agree": 9, "disagree": 1}}, "PBEsol against r²SCAN+rVV10": {"on_each_member's_sign": {"agree": 5, "disagree": 0}, "on_each_pair's_order": {"agree": 9, "disagree": 1}, "mean_difference": -0.658, "mean_absolute_difference_as_percent_of_the_mean_size": 16.9, "mean_absolute_difference_in_changes_between_members_as_percent_of_their_mean_size": 41.8}, "RPBE against r²SCAN+rVV10": {"on_each_member's_sign": {"agree": 5, "disagree": 0}, "on_each_pair's_order": {"agree": 10, "disagree": 0}, "mean_difference": 0.336, "mean_absolute_difference_as_percent_of_the_mean_size": 8.3, "mean_absolute_difference_in_changes_between_members_as_percent_of_their_mean_size": 38.7}}}, {"quantity": "barrier for hopping, in the easiest direction, in eV", "methods_and_checks": ["Plane-wave PAW in the DFT code. Sites and paths were searched on a learned potential that was corrected to each member's first method, and were converged in every semilocal one, while any hybrid's values are single points. A barrier for hopping is the highest saddle on the lowest route that was found from the adatom's lowest site to a copy of it, less that site's energy. On flat faces, mostly of metals, r²SCAN+rVV10's barriers have a median error of 26% against 87 measurements, which misses our mark of 20%. No strained, capped, alloyed or partly covered metal was among them."], "members": [{"member": "Cu", "r²SCAN+rVV10": 0.399, "PBEsol": 0.322, "RPBE": 0.164}, {"member": "Mo", "note": "Its own record lists a doubt, and the adatom is only metastable on the surface. A rearranged structure has an adsorption energy of -4.36 eV in r²SCAN+rVV10.", "r²SCAN+rVV10": 0.595, "PBEsol": 0.394, "RPBE": 0.357}], "agreement": {"margin": 0.02, "all methods": {"on_each_member's_sign": {"agree": 2, "disagree": 0}, "on_each_pair's_order": {"agree": 1, "disagree": 0}}, "PBEsol against r²SCAN+rVV10": {"on_each_member's_sign": {"agree": 2, "disagree": 0}, "on_each_pair's_order": {"agree": 1, "disagree": 0}, "mean_difference": -0.139, "mean_absolute_difference_as_percent_of_the_mean_size": 28.0, "mean_absolute_difference_in_changes_between_members_as_percent_of_their_mean_size": 63.3}, "RPBE against r²SCAN+rVV10": {"on_each_member's_sign": {"agree": 2, "disagree": 0}, "on_each_pair's_order": {"agree": 1, "disagree": 0}, "mean_difference": -0.236, "mean_absolute_difference_as_percent_of_the_mean_size": 47.6, "mean_absolute_difference_in_changes_between_members_as_percent_of_their_mean_size": 1.5}}}, {"quantity": "barrier for exchange with a surface atom, in eV", "methods_and_checks": ["Plane-wave PAW in the DFT code. Sites and paths were searched on a learned potential that was corrected to each member's first method, and were converged in every semilocal one, while any hybrid's values are single points. In an exchange the adatom takes a surface atom's place, and that atom becomes the adatom. On flat faces, mostly of metals, r²SCAN+rVV10's barriers have a median error of 26% against 87 measurements, which misses our mark of 20%. No strained, capped, alloyed or partly covered metal was among them."], "members": [{"member": "Cu", "r²SCAN+rVV10": 0.433, "PBEsol": 0.449, "RPBE": 0.34}, {"member": "Mo", "note": "Its own record lists a doubt, and the adatom is only metastable on the surface. A rearranged structure has an adsorption energy of -4.36 eV in r²SCAN+rVV10.", "r²SCAN+rVV10": 0.624, "PBEsol": 0.538, "RPBE": 0.669}], "agreement": {"margin": 0.02, "all methods": {"on_each_member's_sign": {"agree": 2, "disagree": 0}, "on_each_pair's_order": {"agree": 1, "disagree": 0}}, "PBEsol against r²SCAN+rVV10": {"on_each_member's_sign": {"agree": 2, "disagree": 0}, "on_each_pair's_order": {"agree": 1, "disagree": 0}, "mean_difference": -0.035, "mean_absolute_difference_as_percent_of_the_mean_size": 9.6, "mean_absolute_difference_in_changes_between_members_as_percent_of_their_mean_size": 53.4}, "RPBE against r²SCAN+rVV10": {"on_each_member's_sign": {"agree": 2, "disagree": 0}, "on_each_pair's_order": {"agree": 1, "disagree": 0}, "mean_difference": -0.024, "mean_absolute_difference_as_percent_of_the_mean_size": 13.1, "mean_absolute_difference_in_changes_between_members_as_percent_of_their_mean_size": 72.3}}}]}